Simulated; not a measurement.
{"formula": "ZnO", "space_group": "P6_3mc", "property": "a dopant's or impurity's charge states, levels and formation energy", "of": {"defect": "F on O's site"}, "series": ["Guests on O's site in ZnO (P6_3mc)", "F on O's site in different crystals"], "results": {"r²SCAN": {"method": {"name": "r²SCAN supercell at one k-point, searched from several starting structures in PBEsol, corrected for its size, and set against HSE06's band edges, with the energies of the states that are stable or nearly so from a larger supercell of 140 atoms", "program": "VASP 6.6.1 for the supercells and the alignment of the band edges, and our DFT code for the host's permittivities, gap in HSE06 and competing phases, with our own scripts for the search, the relaxations and the size correction", "known_error": "As it's run here, 16 levels of single donors were 0.12 eV from measured ones on average, or 39% of their mean depth. It gave no value for 4 more, which may be the harder ones. The tests of the method as it's run here weren't blind: the calculation, and our rules for which values count, were refined after results on those cases had been seen, though nothing was fitted to them. With earlier builds and no larger supercell, a blind test missed our pass mark on 20 donors, whose depths were 0.15 eV from measured ones on average (75% of the mean depth). Formation energies were checked only for 8 interstitial 3d metals in Si, and were 0.43 eV (16%) from measured ones on average, and mostly too low.", "formation_energies": "They are VASP's, all lowered by 0.12 eV, which is our DFT code's difference from it on single points at a charge of +1, each with its own elements. That is because VASP's PAW files here are lighter."}, "values": {"host_band_gap_in_HSE06_eV": 2.54, "stable_charges": [1, 0], "further_charges_may_be_stable": true, "transition_levels": [{"charges": "+1/0", "rests_on": "a hydrogen-like model with r²SCAN's band mass", "above_valence_band_eV": 2.51, "below_conduction_band_eV": 0.03, "kind": "shallow donor"}], "formation_energy_with_fermi_level_at_valence_band_top_eV": {"+1": -2.1, "0": 0.41}, "formation_energy_with_fermi_level_in_mid_gap_eV": -0.83, "growth_for_these_energies": {"favours_the_defect": "most", "chemical_potentials_from_elements_at_0_K_eV": {"F": -3.9, "O": -3.28}, "in_equilibrium_with": ["elemental Zn", "solid ZnF₂ from the Materials Project"]}}, "bader_charges": {"method": "Bader's partition of r²SCAN's density in our DFT code, on VASP's structures and spins, in units of e. They are usually much smaller than formal charges.", "by_the_cell's_charge": {"+1": {"guest": -0.8, "atom_that_it_replaces": -1.29, "nearest_neighbours": [{"element": "Zn", "count": 4, "mean_charge": 1.31, "in_the_perfect_crystal": 1.29}]}}}, "second_code": {"method": "Our DFT code repeated the stable states in r²SCAN as single points on VASP's structures and spins, with its own PAW files and its own energies of the elements. It then searched each for a lower electronic state, with the spin free and the atoms held. The structures, the band edges, any change in a larger supercell and any hydrogen-like estimate are taken from the first calculation, so those aren't checked.", "formation_energy_from_the_elements_in_mid_gap": {"VASP_eV": -1.32, "dft_eV": -1.45, "difference_as_percent": -9.3}, "search_by_charge": {"+1": "It found no state more than 0.05 eV lower."}}}, "HSE06": {"method": {"name": "HSE06 supercell at one k-point, with the atoms relaxed from where r²SCAN left them after a search in PBEsol, and corrected for its size, with r²SCAN's changes of energy in a larger supercell of 140 atoms", "program": "Our DFT code, after the semilocal runs in VASP 6.6.1, with our own scripts for the search, the relaxations and the size correction", "known_error": "As it's run here, 19 levels of single donors were 0.10 eV from measured ones on average, or 32% of their mean depth. It gave no value for 1 more, which may be the harder ones. The tests of the method as it's run here weren't blind: the calculation, and our rules for which values count, were refined after results on those cases had been seen, though nothing was fitted to them. With an earlier build of VASP, no larger supercell and the atoms held, a blind test missed our pass mark on 20 donors, whose depths were 0.13 eV from measured ones on average (59% of the mean depth)."}, "values": {"host_band_gap_eV": 2.54, "stable_charges": [1, 0], "further_charges_may_be_stable": true, "transition_levels": [{"charges": "+1/0", "rests_on": "a hydrogen-like model with r²SCAN's band mass", "above_valence_band_eV": 2.51, "below_conduction_band_eV": 0.03, "kind": "shallow donor"}]}}, "DD-RSH-CAM": {"method": {"name": "DD-RSH-CAM supercell at one k-point, with the atoms relaxed from where r²SCAN left them after a search in PBEsol, and corrected for its size, with r²SCAN's changes of energy in a larger supercell of 140 atoms", "program": "Our DFT code, after the semilocal runs in VASP 6.6.1, with our own scripts for the search, the relaxations and the size correction", "known_error": "As it's run here, 20 levels of single donors were 0.15 eV from measured ones on average, or 50% of their mean depth, and mostly too deep. The tests of the method as it's run here weren't blind: the calculation, and our rules for which values count, were refined after results on those cases had been seen, though nothing was fitted to them. With an earlier build of VASP, no larger supercell and the atoms held, a blind test missed our pass mark on 17 donors, whose depths were 0.19 eV from measured ones on average (79% of the mean depth)."}, "values": {"host_band_gap_eV": 3.94, "stable_charges": [1, 0], "further_charges_may_be_stable": true, "transition_levels": [{"charges": "+1/0", "rests_on": "a hydrogen-like model with r²SCAN's band mass", "above_valence_band_eV": 3.91, "below_conduction_band_eV": 0.03, "kind": "shallow donor"}]}}}, "agreement": "The functionals r²SCAN, HSE06 and DD-RSH-CAM agree that this defect can turn positive (a donor level), and that it is stable at a charge of +1 and 0. A level counts here however deep it is, and needn't dope the crystal. Further charges may be stable in each. The one level that can be compared is (+1/0): r²SCAN, HSE06 and DD-RSH-CAM make it shallow by the same hydrogen-like model, and differ by under 1% of the gap. These results aren't independent: the hybrids start from r²SCAN's structures and spins, or from each other's, and try no other charge, and r²SCAN takes HSE06's band edges.", "formation_energy_from_the_elements_in_mid_gap": {"about": "The guest comes from its element at 0 K, and any atom that it replaces returns to its own, so no compound limits their chemical potentials. The Fermi level is in the middle of HSE06's gap, and each method has its own lowest charge there. The elements have r²SCAN's structures and magnetic orders in each method, but for weak moments and moves worth under 0.05 eV, and any change that r²SCAN found in a larger supercell is added in each. Unless it's noted otherwise, the r²SCAN and rev-vdW-DF2 values are VASP's, shifted by our DFT code's difference from it on single points in r²SCAN. The HSE06 value comes from the same code and supercells as its levels, with no dispersion forces. The rev-vdW-DF2 value comes from single points in VASP on r²SCAN's structures and spins, at each charge within 0.5 eV of the lowest in r²SCAN. HSE06's and rev-vdW-DF2's formation energies haven't been checked against measurements.", "r²SCAN": {"program": "VASP, shifted towards our DFT code", "charge": 1, "energy_eV": -1.45}, "HSE06": {"program": "our DFT code", "charge": 1, "energy_eV": -1.51, "by_charge_with_fermi_level_at_valence_band_top_eV": {"+1": -2.79}}, "rev-vdW-DF2": {"program": "VASP, shifted towards our DFT code", "charge": 1, "energy_eV": -1.29}, "agreement": {"on_the_sign": "they agree", "spread_eV": 0.22, "spread_as_percent_of_the_mean_size": 16}}, "explaining_quantities": {"about": "These are for the first supercell, and the charges that came out stable, except those whose energy is only an estimate. Each functional relaxes from the last one's structure, and stops once it's predicted to gain under 8 meV more (16 in r²SCAN, after its first step), so distances may be a few hundredths of an Å off its own minimum, or still the last one's. One k-point can split bonds that should be equal, by as much as 6% for a soft centre in a narrow gap, and so a splitting of that size doesn't show a real distortion. A guest's move off its site may be false too. Orbitals are Kohn–Sham ones at the supercell's one k-point, which misses the band edges, and count from that functional's own valence-band top with no correction for the cell's charge, so they aren't transition levels. The nearest atoms needn't all be bonded.", "host_band_edges_on_r²SCAN's_structure_with_the_mean_potentials_aligned": {"r²SCAN": {"valence_band_top_eV": 0.0, "conduction_band_bottom_eV": 1.23}, "HSE06": {"valence_band_top_eV": -0.91, "conduction_band_bottom_eV": 1.63}}, "host_static_permittivity_in_r²SCAN_principal_values": [8.8, 8.8, 9.7], "r²SCAN": {"moments_and_shares": "within VASP's atomic spheres", "nearest_atoms_of_the_replaced_atom_Å": {"Zn": [1.97, 1.97, 1.97, 1.98]}, "by_charge": {"+1": {"no_atom_moved_in_this_functional": true, "nearest_atoms_Å": {"Zn": [2.16, 2.17, 2.17, 2.17]}, "guest_off_its_site_Å": 0.0, "largest_move_of_a_host_atom_Å": 0.2, "the_cell's_moment_μB": 0, "highest_filled_orbital": {"eV": -0.15, "percent_on_the_guest": 0}, "lowest_empty_orbital": {"eV": 2.03, "percent_on_the_guest": 1}}}}, "HSE06": {"moments_and_shares": "Hirshfeld's and Voronoi's, in our DFT code", "nearest_atoms_of_the_replaced_atom_Å": {"Zn": [1.97, 1.97, 1.97, 1.98]}, "by_charge": {"+1": {"nearest_atoms_Å": {"Zn": [2.16, 2.16, 2.16, 2.18]}, "guest_off_its_site_Å": 0.0, "largest_move_of_a_host_atom_Å": 0.2, "the_cell's_moment_μB": 0, "highest_filled_orbital": {"eV": -0.18, "percent_on_the_guest": 0}, "lowest_empty_orbital": {"eV": 3.31, "percent_on_the_guest": 2}}}}, "DD-RSH-CAM": {"moments_and_shares": "Hirshfeld's and Voronoi's, in our DFT code", "nearest_atoms_of_the_replaced_atom_Å": {"Zn": [1.97, 1.97, 1.97, 1.98]}, "by_charge": {"+1": {"nearest_atoms_Å": {"Zn": [2.14, 2.14, 2.15, 2.17]}, "guest_off_its_site_Å": 0.01, "largest_move_of_a_host_atom_Å": 0.2, "the_cell's_moment_μB": 0, "highest_filled_orbital": {"eV": -0.2, "percent_on_the_guest": 0}, "lowest_empty_orbital": {"eV": 4.71, "percent_on_the_guest": 2}}}}}, "structure": {"host": {"relaxed_in": "r²SCAN", "relaxed_by": "our DFT code", "cell": {"a": 3.235, "c": 5.212}, "sites": [["Zn", "2b", "1/3", "2/3", 0], ["O", "2b", "1/3", "2/3", 0.3796]], "starting_structure": "a measured one from the Crystallography Open Database"}, "defect_in_r²SCAN": {"supercell_vectors_Å": [[9.706, 0.0, 0.0], [4.853, 8.406, 0.0], [0.0, 0.0, 10.423]], "the_16_nearest_atoms_from_the_guest_by_charge_Å": {"+1": [["Zn", 1.77, -1.03, 0.7], ["Zn", 0.0, 2.05, 0.7], ["Zn", -1.78, -1.03, 0.7], ["Zn", 0.02, 0.01, -2.17], ["O", -1.61, -0.93, -2.59], ["O", -1.6, -0.92, 2.62], ["O", 1.64, -0.93, -2.59], ["O", 0.01, 1.89, -2.59], ["O", 1.63, -0.92, 2.62], ["O", 0.01, 1.88, 2.62], ["O", 3.23, 0.01, -0.01], ["O", 1.63, 2.79, -0.01], ["O", -3.23, 0.01, -0.01], ["O", -1.6, -2.81, -0.01], ["O", 1.6, -2.81, -0.01], ["O", -1.63, 2.79, -0.01]]}}}, "notes": {"on all the methods": ["Charges from +1 to −1 were calculated, in a supercell of 72 atoms whose images lie 9.7 Å apart. There, at one mean-value k-point, away from Γ, VASP relaxed 16 defect structures with PBEsol, and then, with r²SCAN, the best at each charge that the defect held. A relaxation stops, often at its first step in the second functional, once it is predicted to gain under 4 meV more in the first or 8 meV in the second (16 after its first step), and that gain is counted. One that runs out of steps may have up to 50 meV left. The size correction (after Kumagai and Oba) uses a static permittivity of 8.8 to 9.7 by axis. Of the structures in PBEsol, 4 began from random distortions, at a charge of +1. Where PBEsol left other forms near the best there, the lowest few were relaxed in r²SCAN too. That stage found no clearly lower state that is counted.", "At a charge of −1 the extra electrons spread widely from each of the search's usual starting structures that settled in PBEsol, whose conduction band lies too low. So four distorted starting structures were relaxed again at a k-point where that band lies 1.33 eV higher. The lowest structure that kept those electrons localised was relaxed in r²SCAN at the usual k-point, but gave no such state there. A DX centre isn't ruled out.", "Only the nearest neighbours are listed, so longer bonds may be left out.", "Every value leaves out spin–orbit coupling, which in r²SCAN narrows the host's gap by 0.02 eV (2%).", "The host was relaxed with its symmetry kept. On a coarser k-mesh that both codes took, VASP's gap with the supercell's PAW files differs from our DFT code's in HSE06 by −0.058 eV (−2.3%), and in DD-RSH-CAM by −0.083 eV (−2.1%). The conduction-band bottom is set by our DFT code's gap, so depths below it from VASP's cells would change by as much against VASP's own.", "DD-RSH-CAM's share of exact exchange comes from the electronic permittivity in r²SCAN, and wasn't made self-consistent. Fitted to the screening in the random-phase approximation on r²SCAN's bands, its inverse range is 1.40 Å⁻¹.", "The search can still miss a lower structure. In 91 settled defects of a random sample, twelve further random starting structures at each charge that they held lowered the least energy at some Fermi level by over 0.1 eV in 11, in r²SCAN's first supercell. The median of those falls was 0.4 eV (17% of the gap), and the largest 1.9 eV. Counting unstable charges too, 27 of 424 states fell by over 0.1 eV. This record's values include no such further random structures.", "To scale any error here, 0.1 eV is 3.9% of this crystal's gap in HSE06. The tests and other runs of ours that the methods' notes cite mostly used earlier builds of the programs."], "on r²SCAN": ["Aligned by the mean electrostatic potential, HSE06's valence-band top lies 0.92 eV below r²SCAN's, and its conduction-band bottom 0.40 eV above r²SCAN's, whose gap is 1.23 eV with the supercell's settings. Unless it is said below, a deep level stays put while those edges move, so its depth changes by that edge's shift.", "With r²SCAN, VASP also relaxed the states that are stable or nearly so in a larger supercell, of 140 atoms whose images lie 12.4 Å apart, and corrected them likewise. That changed their energies by −0.03 eV at +1. The results include those changes, while the structures are the first cell's. Any other charge takes the change of the nearest one that was repeated. Counting from the valence-band top, the first cell alone gave (+1/0) shallow, about 0.034 eV from the conduction-band bottom by a hydrogen-like model.", "The level (+1/0) is shallow: no deeper state of its electron was found by a search that began in PBEsol, and a hydrogen-like model with a calculated band mass of 0.2 free-electron masses binds it by roughly 0.034 eV.", "At a charge of +1, it has 4 Zn at 2.17 Å, where O had 4 Zn at 1.97 Å.", "F₂ and O₂ are taken as no richer than at 1000 K and 1 bar, and all else is at 0 K. With the Fermi level less than 2.10 eV above the valence-band top its energy is below zero, so it would form until it had pushed the Fermi level back.", "HSE06 often makes so wide a gap too narrow, by a few tenths of an eV or, in the widest, by over 2 eV, so levels may lie further from one edge or both than is given, and one just inside the true gap may be missed. The edges' error also passes into the formation energies of charged states, and of those with a shallow or localised carrier.", "The chemical potentials rest on energies at 0 K in r²SCAN, by our DFT code, of the elements, the host and any competing phases, each relaxed within its symmetry and searched for lower magnetic states in small cells. Those phases were picked from lists of known and predicted crystals by earlier calculations and learned potentials' estimates, so one may have been missed. Unmeasured cells that seem to be only the host with a little of the guest weren't counted."], "on HSE06": ["Our DFT code then relaxed the perfect cell and two of the defect's structures in HSE06, on the same lattice. The perfect cell's atoms moved by up to 0.01 Å, which gained 0.00 eV, and the defect's structures were given the same moves beforehand. The valence-band top and the gap of 2.54 eV are HSE06's by our DFT code for the crystal's own cell, whose atoms were relaxed likewise, but on a k-mesh and with its symmetry kept. That hardly changed the gap.", "At each structure's end our DFT code searched for a lower electronic state, with the net spin free. The atoms were held in that search, so it can miss a state that is lower only once they have moved. For the states that count it found none more than 0.03 eV lower.", "With r²SCAN, VASP also relaxed the states that are stable or nearly so in a larger supercell, of 140 atoms whose images lie 12.4 Å apart, and corrected them likewise. That changed their energies by −0.03 eV at +1. HSE06 wasn't run in that cell, and its energies at those charges are given the same changes. Any other charge takes the change of the nearest one that was repeated.", "As the Fermi level rises through the gap, the defect's charge goes from +1 to 0. (+1/0) is shallow: no deeper state of its electron was found, and a hydrogen-like model with a calculated band mass of 0.2 free-electron masses binds it by roughly 0.034 eV. No negative state was found to be stable in the gap.", "Counting from the valence-band top, the study from r²SCAN's energies, in the same gap, has (+1/0) shallow, about 0.034 eV from the conduction-band bottom by a hydrogen-like model.", "At a charge of +1, it has 4 Zn at 2.16 Å, where O had 4 Zn at 1.97 Å.", "In HSE06 some of the charge is in a band at a charge of 0, so that state is left out.", "The defect's own relaxation in HSE06 gained 0.01 eV at +1.", "These further numbers aren't settled. A state at a charge of 0 isn't counted, since some of the charge is in a band. If it is counted, then by HSE06's own states, at +1 and 0, (+1/0) lies 0.45 eV inside the conduction band. The energy of so spread an electron depends on the cell. At its one k-point, the perfect crystal's lowest empty level lies 0.87 eV above the conduction-band bottom, and the electron gains up to 0.15 eV by exchange with itself.", "A shallow level's depth isn't the hybrid's own, since the model takes the mass and permittivity that the study in r²SCAN used. HSE06 often makes so wide a gap too narrow, by a few tenths of an eV or, in the widest, by over 2 eV, so levels may lie further from one edge or both than is given, and one just inside the true gap may be missed."], "on DD-RSH-CAM": ["Our DFT code then relaxed the perfect cell and two of the defect's structures in DD-RSH-CAM, on the same lattice. The perfect cell's atoms moved by up to 0.01 Å, which gained 0.01 eV, and the defect's structures were given the same moves beforehand. The valence-band top and the gap of 3.94 eV are DD-RSH-CAM's by our DFT code for the crystal's own cell, whose atoms were relaxed likewise, but on a k-mesh and with its symmetry kept. That hardly changed the gap. DD-RSH-CAM's share of exact exchange falls from 100% at short range to 23% at long range, which is the inverse of the crystal's electronic permittivity, and is half way between at 0.3 Å.", "At each structure's end our DFT code searched for a lower electronic state, with the net spin free. The atoms were held in that search, so it can miss a state that is lower only once they have moved. For the states that count it found none more than 0.03 eV lower.", "With r²SCAN, VASP also relaxed the states that are stable or nearly so in a larger supercell, of 140 atoms whose images lie 12.4 Å apart, and corrected them likewise. That changed their energies by −0.03 eV at +1. DD-RSH-CAM wasn't run in that cell, and its energies at those charges are given the same changes. Any other charge takes the change of the nearest one that was repeated.", "As the Fermi level rises through the gap, the defect's charge goes from +1 to 0. (+1/0) is shallow: no deeper state of its electron was found, and a hydrogen-like model with a calculated band mass of 0.2 free-electron masses binds it by roughly 0.034 eV. No negative state was found to be stable in the gap.", "Counting from the valence-band top, the study from r²SCAN's energies, in HSE06's gap of 2.5 eV, has (+1/0) shallow, about 0.034 eV from the conduction-band bottom by a hydrogen-like model.", "At a charge of +1, it has 4 Zn at 2.14 to 2.17 Å, where O had 4 Zn at 1.97 Å.", "In DD-RSH-CAM some of the charge is in a band at a charge of 0, so that state is left out.", "The defect's own relaxation in DD-RSH-CAM gained 0.01 eV at +1.", "These further numbers aren't settled. A state at a charge of 0 isn't counted, since some of the charge is in a band. If it is counted, then by DD-RSH-CAM's own states, at +1 and 0, (+1/0) lies 0.15 eV inside the conduction band. The energy of so spread an electron depends on the cell. At its one k-point, the perfect crystal's lowest empty level lies 0.88 eV above the conduction-band bottom, and the electron gains up to 0.43 eV by exchange with itself.", "A shallow level's depth isn't the hybrid's own, since the model takes the mass and permittivity that the study in r²SCAN used. In our tests on oxides of Zn, Cd or main-group metals, DD-RSH-CAM's gap was usually wider than the measured one, in nine of them by 0.7 eV on average. So this gap may be too wide, and levels may lie nearer one edge or both than is given."]}, "run_times": ["HSE06 single point, with a search for lower states, in our DFT code (72 atoms): 211 s on 8 vCPUs (AMD EPYC).", "HSE06 relaxation, with a search for lower states, in our DFT code, 3 runs (72 atoms): 136 to 463 s each on 8 vCPUs (AMD EPYC).", "HSE06 band edges of the host in our DFT code (4 atoms): 7 s on 16 vCPUs (AMD EPYC).", "HSE06 relaxation of the host's own cell in our DFT code (4 atoms): 24 s on 8 vCPUs (Intel Xeon).", "HSE06 band edges of the host in our DFT code (4 atoms): 31 s on 8 vCPUs (Intel Xeon).", "DD-RSH-CAM single point, with a search for lower states, in our DFT code (72 atoms): 329 s on 8 vCPUs (AMD EPYC).", "DD-RSH-CAM relaxation, with a search for lower states, in our DFT code, 3 runs (72 atoms): 205 to 889 s each on 8 vCPUs (AMD EPYC).", "DD-RSH-CAM band edges of the host in our DFT code (4 atoms): 9 s on 16 vCPUs (AMD EPYC).", "DD-RSH-CAM relaxation of the host's own cell in our DFT code (4 atoms): 46 s on 8 vCPUs (Intel Xeon).", "DD-RSH-CAM band edges of the host in our DFT code (4 atoms): 44 s on 8 vCPUs (Intel Xeon).", "HSE06 single point of a reference in our DFT code, 2 runs (2 atoms): 5 to 10 s each on 8 vCPUs (AMD EPYC).", "r²SCAN single point, with a search for lower states, in our DFT code, 2 runs (72 atoms): 55 to 57 s each on 8 vCPUs (AMD EPYC).", "r²SCAN single point of a reference in our DFT code, 2 runs (2 atoms): 5 to 12 s each on 8 vCPUs (AMD EPYC)."]}